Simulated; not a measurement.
{"subject": "Diffusion of one Pd adatom at a close-packed step of Ag(100)", "series": ["Adatoms at a close-packed step of Ag(100), in which the adatom changes", "Pd adatoms at a close-packed step of metals' fcc (100) faces, in which the substrate's metal changes"], "substrate": "The cell has Ag₈₀ and one adatom, in 11.53 × 13.21 Å at 84°, and is 24.0 Å high. It was cut from the fcc crystal (a = 4.077 Å in r²SCAN+rVV10), with close-packed rows along x, and its lowest 40 atoms are held. The slab is the vicinal (9 1 1) face, whose straight steps have no kinks and lie only four or five rows apart. The clean slab was relaxed in each semilocal method, also from one random shake, which found nothing lower by over 0.02 eV. No other reconstruction was tried, whatever the real face does.", "method": {"r²SCAN+rVV10": "Plane-wave PAW in the DFT code, with a cutoff of 450 eV (the middle of a smooth one), 3 × 3 k-points centred on Γ, Gaussian smearing of 0.15 eV extrapolated to zero, and a dipole correction. Sites and saddles were run without spin, unless a test of each found a lower magnetic state. Each site and saddle is converged to 0.03 eV/Å on DFT's own forces, and each saddle's DFT curvature along its path is negative or nearly zero, unless a doubt says otherwise. Forces had an SCF tolerance of 1e-6 eV an atom, which is looser than the default. Each energy had the default, and the program's search for lower electronic states.", "PBEsol": "Converged in the same way at its own lattice constant (-0.6%), with a cutoff of 420 eV. Its points began at r²SCAN+rVV10's, and it had no search of its own for other sites or paths.", "RPBE": "Converged in the same way at its own lattice constant (+3.3%), with a cutoff of 420 eV. Its points began at r²SCAN+rVV10's, and it had no search of its own for other sites or paths.", "search": "The learned potential PET-MAD-S v1.6.0, corrected to this case's 23 r²SCAN+rVV10 points, proposed the structures. From 19 unlike places it found 4 sites and traced 6 paths between sites, and 1 exchange with one surface atom, of which DFT followed the lowest if it came within about 0.6 eV of the hops. Every energy here is DFT's, but which sites a saddle joins, and the stability of each point in other directions, rest on that corrected potential.", "left_out": "The energies have no zero-point or thermal part, and no spin–orbit coupling. The cell is neutral, and the surface has no defects but those named."}, "known_errors": ["Against 5 measured barriers along steps, r²SCAN+rVV10's median error is 35% (0.27 eV), and against 10 measured Ehrlich–Schwoebel barriers it is 0.15 eV (120% of their mean size), with 0.68 eV the worst. PBEsol's are 39% and 136%, and RPBE's 30% and 98%. Always guessing the median measured value would err by 18% and 0.05 eV (44%), so both miss our marks. It was noticed afterwards that one measured descent probably counts from a trap at the step's brink. Counted so, r²SCAN+rVV10's median error falls to 0.10 eV (85%), which still misses. Real steps have kinks, at which descent can be easier. On flat faces, mostly of metals, r²SCAN+rVV10's barriers have a median error of 26% against 87 measurements, which misses our mark of 20%.", "Against 26 measured adsorption energies of metal atoms, nearly all on metals, r²SCAN+rVV10's median error is 26% (0.53 eV; always guessing the measured median gives 15%), and it binds too strongly in 21. That misses our mark of 10%.", "A harder search from other starts, begun on another potential, was made for 7 random cases of this sort (1 slower one had not ended, and may do worse). It changed none of 27 barriers by over 0.03 eV, and 1 more had a value in only one of the searches. Rearranged structures are only met by chance, and it met one over 0.1 eV below the usual search's lowest in none of those cases.", "In 4 random cases at steps, one more layer with a finer k-mesh and more vacuum changed barriers by a mean of 0.02 eV (4% of their mean size) and at most 0.05 eV, and adsorption energies by a mean of 0.01 eV (1% or less of their mean size) and at most 0.01 eV. It changed one case's Ehrlich–Schwoebel barriers by more, from +0.09 to -0.06 eV by a hop, and from -0.07 to -0.16 by exchange. Wider terraces weren't tried. "], "meanings": "An adsorption energy is from the clean slab and the free atom, and is negative where the atom binds. The terrace's hop runs along the step, between the first and second rows behind the edge's own. A barrier for descending counts from the lowest site at the brink, or from the terrace's if the brink has none. An Ehrlich–Schwoebel barrier is the descent's saddle less that of the terrace's hop. In an exchange the adatom takes the place of an atom of the edge, and pushes it out to the step's foot. Exchange on the terrace and along the foot isn't covered, though on some (100) faces it is the terrace's easier move.", "energies_eV": {"barrier for hopping on the terrace": {"r²SCAN+rVV10": 0.83, "PBEsol": 0.87, "RPBE": 0.693}, "barrier for hopping along the step's foot": {"r²SCAN+rVV10": 0.462, "PBEsol": 0.486, "RPBE": 0.375}, "barrier for descending by a hop": {"r²SCAN+rVV10": 1.173, "PBEsol": 1.193, "RPBE": 0.889}, "Ehrlich–Schwoebel barrier, by a hop": {"r²SCAN+rVV10": 0.336, "PBEsol": 0.306, "RPBE": 0.172}, "barrier for descending by exchange": {"r²SCAN+rVV10": 0.426, "PBEsol": 0.492, "RPBE": 0.371}, "Ehrlich–Schwoebel barrier, by exchange": {"r²SCAN+rVV10": -0.411, "PBEsol": -0.395, "RPBE": -0.346}, "energy at the step's foot, from the terrace": {"r²SCAN+rVV10": -0.409, "PBEsol": -0.393, "RPBE": -0.247}, "adsorption energy at the step's foot": {"r²SCAN+rVV10": -3.893, "PBEsol": -3.817, "RPBE": -2.629}}, "agreement_between_methods": ["The barrier for hopping along the step's foot spans 0.111 eV among these 3 methods, or 25% of their mean size.", "The adsorption energy at the step's foot spans 1.264 eV among these 3 methods, or 37% of their mean size.", "Of descent by a hop and descent by exchange, descent by exchange is lower in r²SCAN+rVV10, PBEsol and RPBE.", "They agree on the sign of each energy that more than one of them gives."], "rates_per_second": {"about": "At 25, 100, 250 and 400 °C, for crossing one copy of that saddle from the site that its barrier counts from, by transition-state theory with no tunnelling or recrossing. Every method takes r²SCAN+rVV10's prefactors, which treat the adatom alone, on a held slab, as a quantum harmonic oscillator. The prefactors haven't been checked against measurements, and an error of 0.1 eV in a barrier changes a rate 49-fold at 25 °C and 5.6-fold at 400 °C.", "hopping on the terrace": {"prefactor": "3.0e12, 3.0e12, 3.0e12, 3.0e12 (from vibrations of 3.2, 3.3 and 4.0 THz at the site, and 3.2 and 4.4 THz across the saddle)", "r²SCAN+rVV10": "2.8e-2, 1.8e1, 3.0e4, 1.8e6", "PBEsol": "5.9e-3, 5.3e0, 1.2e4, 9.1e5", "RPBE": "5.8e0, 1.3e3, 6.3e5, 1.9e7", "fastest_over_slowest": "9.8e2, 2.5e2, 51, 21"}, "hopping along the step's foot": {"prefactor": "3.2e12, 3.2e12, 3.2e12, 3.2e12 (from vibrations of 3.0, 3.3 and 3.9 THz at the site, and 2.9 and 4.4 THz across the saddle)", "r²SCAN+rVV10": "5.0e4, 1.8e6, 1.1e8, 1.1e9", "PBEsol": "1.9e4, 8.7e5, 6.6e7, 7.3e8", "RPBE": "1.5e6, 2.7e7, 7.7e8, 4.9e9", "fastest_over_slowest": "75, 32, 12, 6.8"}, "descending by a hop": {"prefactor": "3.2e12, 3.2e12, 3.2e12, 3.2e12 (from vibrations of 3.2, 3.3 and 4.0 THz at the site, and 3.1 and 4.3 THz across the saddle)", "r²SCAN+rVV10": "4.7e-8, 4.6e-4, 1.6e1, 5.2e3", "PBEsol": "2.2e-8, 2.5e-4, 1.0e1, 3.7e3", "RPBE": "3.0e-3, 3.1e0, 8.6e3, 7.0e5", "fastest_over_slowest": "1.4e5, 1.3e4, 8.5e2, 1.9e2"}, "descending by exchange": {"prefactor": "3.0e12, 3.0e12, 3.0e12, 3.0e12 (assumed to be that for hopping on the terrace, so these rates may be tenfold off or more)", "r²SCAN+rVV10": "1.9e5, 5.3e6, 2.3e8, 1.9e9", "PBEsol": "1.4e4, 6.8e5, 5.4e7, 6.2e8", "RPBE": "1.6e6, 2.9e7, 8.0e8, 5.0e9", "fastest_over_slowest": "1.1e2, 43, 15, 8.1"}}, "sites_and_saddles_in_r²SCAN+rVV10": {"terrace site": {"nearest_neighbours_A": "4 Ag at 2.66", "distance_beyond_the_edge's_row_A": -4.26, "height_over_the_edge's_row_A": 1.71, "most_displaced_atom_of_the_slab": "Ag, by 0.08 Å", "adatom's_Bader_charge_e": -0.21, "adatom's_Hirshfeld_moment_muB": 0.0, "change_in_the_work_function_eV": 0.02, "atoms_around_the_adatom_A": "Pd 0.00 0.00 0.00; Ag -1.49 1.70 -1.39; Ag 1.49 1.70 -1.40; Ag 1.49 -1.21 -1.84; Ag -1.49 -1.21 -1.84; Ag 0.00 0.56 -3.58"}, "saddle on the terrace": {"energy_over_the_terrace_site_eV": 0.83, "nearest_neighbours_A": "2 Ag at 2.56", "distance_beyond_the_edge's_row_A": -4.24, "height_over_the_edge's_row_A": 1.98, "most_displaced_atom_of_the_slab": "Ag, by 0.19 Å", "adatom's_Bader_charge_e": -0.17, "adatom's_Hirshfeld_moment_muB": 0.0, "change_in_the_work_function_eV": 0.0, "adatom's_rough_share_of_the_motion_along_the_path": 0.92, "atoms_around_the_adatom_A": "Pd 0.00 0.00 0.00; Ag 0.00 1.83 -1.78; Ag 0.00 -1.24 -2.24; Ag 2.84 1.64 -1.62; Ag -2.83 1.65 -1.62; Ag -2.84 -1.14 -2.06; Ag 2.84 -1.15 -2.06; Ag 1.45 0.59 -3.89; Ag -1.45 0.59 -3.89"}, "site at the brink": {"energy_over_the_terrace_site_eV": -0.007, "nearest_neighbours_A": "4 Ag at 2.66", "distance_beyond_the_edge's_row_A": -1.37, "height_over_the_edge's_row_A": 1.67, "most_displaced_atom_of_the_slab": "Ag, by 0.08 Å", "adatom's_Bader_charge_e": -0.21, "adatom's_Hirshfeld_moment_muB": 0.0, "change_in_the_work_function_eV": 0.03, "atoms_around_the_adatom_A": "Pd 0.00 0.00 0.00; Ag -1.49 1.68 -1.43; Ag 1.49 1.67 -1.43; Ag -1.48 -1.25 -1.82; Ag 1.49 -1.25 -1.81; Ag 0.00 0.55 -3.55"}, "saddle of the descent by a hop": {"energy_over_the_terrace_site_eV": 1.166, "nearest_neighbours_A": "2 Ag at 2.56", "distance_beyond_the_edge's_row_A": 0.67, "height_over_the_edge's_row_A": 1.88, "most_displaced_atom_of_the_slab": "Ag, by 0.11 Å", "adatom's_Bader_charge_e": -0.13, "adatom's_Hirshfeld_moment_muB": 0.0, "change_in_the_work_function_eV": 0.0, "adatom's_rough_share_of_the_motion_along_the_path": 0.95, "atoms_around_the_adatom_A": "Pd 0.00 0.00 0.00; Ag 1.54 -0.38 -2.01; Ag -1.54 -0.38 -2.01; Ag 0.00 1.47 -3.53; Ag 1.44 -3.19 -2.34; Ag -1.44 -3.19 -2.34"}, "saddle of the descent by exchange": {"energy_over_the_terrace_site_eV": 0.419, "nearest_neighbours_A": "1 Ag at 2.57, 1 Ag at 2.60, 1 Ag at 2.62, 1 Ag at 2.76, 1 Ag at 2.82", "distance_beyond_the_edge's_row_A": -1.04, "height_over_the_edge's_row_A": 0.98, "most_displaced_atom_of_the_slab": "Ag, by 1.22 Å, with its neighbours 1 Pd at 2.60, 1 Ag at 2.66, 1 Ag at 2.74, 1 Ag at 2.87 Å", "adatom's_Bader_charge_e": -0.24, "adatom's_Hirshfeld_moment_muB": 0.0, "change_in_the_work_function_eV": 0.07, "adatom's_rough_share_of_the_motion_along_the_path": 0.45, "atoms_around_the_adatom_A": "Pd 0.00 0.00 0.00; Ag -1.13 -1.97 -1.21; Ag -1.12 2.32 -0.39; Ag 2.11 1.34 -0.79; Ag 1.90 -1.65 -1.13; Ag 0.44 0.12 -2.78; Ag -2.35 0.11 -2.88; Ag 0.52 2.98 -2.48; Ag -3.76 1.25 -0.80"}, "site at the step's foot": {"energy_over_the_terrace_site_eV": -0.409, "nearest_neighbours_A": "2 Ag at 2.66, 2 Ag at 2.73, 1 Ag at 2.78", "distance_beyond_the_edge's_row_A": 2.85, "height_over_the_edge's_row_A": -0.22, "most_displaced_atom_of_the_slab": "Ag, by 0.11 Å", "adatom's_Bader_charge_e": -0.23, "adatom's_Hirshfeld_moment_muB": 0.0, "change_in_the_work_function_eV": 0.04, "atoms_around_the_adatom_A": "Pd 0.00 0.00 0.00; Ag 1.50 -1.04 -1.94; Ag -1.51 -1.04 -1.93; Ag -1.46 1.82 -1.42; Ag 1.46 1.82 -1.42; Ag 0.00 -2.77 -0.21; Ag 0.00 0.68 -3.68; Ag 2.87 -2.83 -0.21; Ag -2.88 -2.83 -0.22"}, "saddle along the step's foot": {"energy_over_the_terrace_site_eV": 0.053, "nearest_neighbours_A": "1 Ag at 2.56, 2 Ag at 2.77, 1 Ag at 2.78", "distance_beyond_the_edge's_row_A": 2.48, "height_over_the_edge's_row_A": 0.18, "most_displaced_atom_of_the_slab": "Ag, by 0.29 Å", "adatom's_Bader_charge_e": -0.21, "adatom's_Hirshfeld_moment_muB": 0.0, "change_in_the_work_function_eV": 0.05, "adatom's_rough_share_of_the_motion_along_the_path": 0.78, "atoms_around_the_adatom_A": "Pd 0.00 0.00 0.00; Ag -0.01 -0.67 -2.47; Ag 1.42 -2.32 -0.54; Ag -0.01 2.16 -1.74; Ag -1.43 -2.32 -0.54; Ag 2.86 -0.54 -2.16; Ag -2.88 -0.55 -2.16; Ag 2.87 2.26 -1.78; Ag -2.88 2.25 -1.78"}}, "clean_surface": {"work_function_eV": {"r²SCAN+rVV10": 4.22, "PBEsol": 4.33, "RPBE": 3.98}}, "free_atom": {"moment_muB": {"r²SCAN+rVV10": 0.0, "PBEsol": 0.0, "RPBE": 0.0}}, "run_times": ["r²SCAN+rVV10 relaxation of a bulk metal in the DFT code (1 atoms): 8 s on 8 vCPUs (AMD EPYC).", "r²SCAN+rVV10 relaxation of a clean slab (80 atoms): 482 s on 16 vCPUs (AMD EPYC).", "search for sites and paths on the learned potential PET-MAD-S v1.6.0 (81 atoms): 303 s on 8 vCPUs (Intel Xeon).", "r²SCAN+rVV10 single points that steer the search in the DFT code, 7 runs (81 atoms): 10 to 23 s each on one H100.", "search for sites and paths on the learned potential PET-MAD-S v1.6.0, corrected to the DFT points so far, 2 runs (81 atoms): 341 to 462 s each on 8 vCPUs (Intel Xeon).", "r²SCAN+rVV10 points that settle a minimum, and its search for lower states, in the DFT code, 3 runs (81 atoms): 39 to 49 s each on one H100.", "r²SCAN+rVV10 points that settle a saddle, and its search for lower states, in the DFT code, 4 runs (81 atoms): 43 to 62 s each on one H100.", "r²SCAN+rVV10 single point of a clean slab, with the search for lower states, in the DFT code (80 atoms): 451 s on 16 vCPUs (AMD EPYC).", "r²SCAN+rVV10 states of a free atom in the DFT code (1 atoms): 108 s on 8 vCPUs (AMD EPYC).", "r²SCAN+rVV10 single points for the adatom's vibrations in the DFT code, 6 runs (81 atoms): 25 to 36 s each on one H100.", "PBEsol relaxation of a bulk metal in the DFT code (1 atoms): 8 s on 8 vCPUs (AMD EPYC).", "PBEsol relaxation of a clean slab, 2 runs (80 atoms): 33 to 220 s each on 16 vCPUs (AMD EPYC).", "PBEsol single point of a clean slab, with the search for lower states, in the DFT code (80 atoms): 230 s on 16 vCPUs (AMD EPYC).", "PBEsol states of a free atom in the DFT code (1 atoms): 14 s on 8 vCPUs (AMD EPYC).", "PBEsol points that settle a minimum, and its search for lower states, in the DFT code, 3 runs (81 atoms): 27 to 43 s each on one H100.", "PBEsol points that settle a saddle, and its search for lower states, in the DFT code, 4 runs (81 atoms): 31 to 41 s each on one H100.", "RPBE relaxation of a bulk metal in the DFT code (1 atoms): 8 s on 8 vCPUs (AMD EPYC).", "RPBE relaxation of a clean slab, 2 runs (80 atoms): 33 to 305 s each on 16 vCPUs (AMD EPYC).", "RPBE single point of a clean slab, with the search for lower states, in the DFT code (80 atoms): 247 s on 16 vCPUs (AMD EPYC).", "RPBE states of a free atom in the DFT code (1 atoms): 18 s on 8 vCPUs (AMD EPYC).", "RPBE points that settle a minimum, and its search for lower states, in the DFT code, 3 runs (81 atoms): 33 to 44 s each on one H100.", "RPBE points that settle a saddle, and its search for lower states, in the DFT code, 4 runs (81 atoms): 32 to 49 s each on one H100."]}